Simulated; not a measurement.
{"formula": "Zn3O(SO4)2", "space_group": "P2_1/m", "property": "electric field gradients and quadrupole couplings", "method": {"name": "r²SCAN", "program": "dft", "known_error": "In our tests on 74 crystals, 83 quadrupole couplings of various elements lay typically 10% from the measured ones, and within 25% four times in five, though small ones can be far off."}, "notes": ["The gradients are for atoms at rest. Vzz is the tensor's principal value of largest size. A coupling is the size of eQVzz/h, for the isotope's tabulated quadrupole moment Q (Stone, IAEA, INDC(NDS)-0833, 2021). A site's number counts its element's sites in the structure's order.", "The remaining notes are on the crystal's structure and ground state.", "The gap in r²SCAN is typically 20 to 30% too narrow, by our tests."], "caution": "Some of these results are doubtful; see the notes after them.", "values": {"sites": {"Zn1": {"Vzz_1e21_V_per_m2": -13.7, "asymmetry": 0.06, "Vzz_axis": "towards a neighbouring O", "isotope": "67Zn", "quadrupole_coupling_size_MHz": 40.5, "highest_NQR_line_MHz": 12.1}, "Zn2": {"Vzz_1e21_V_per_m2": -4.92, "asymmetry": 0.62, "Vzz_axis": "towards a neighbouring O", "isotope": "67Zn", "quadrupole_coupling_size_MHz": 14.5, "highest_NQR_line_MHz": 4.09}, "Zn3": {"Vzz_1e21_V_per_m2": -5.86, "asymmetry": 0.4, "Vzz_axis": "towards a neighbouring O", "isotope": "67Zn", "quadrupole_coupling_size_MHz": 17.3, "highest_NQR_line_MHz": 5.03}, "S1": {"Vzz_1e21_V_per_m2": -0.38, "asymmetry": 0.53, "isotope": "33S", "quadrupole_coupling_size_MHz": 0.633, "highest_NQR_line_MHz": 0.331}, "S2": {"Vzz_1e21_V_per_m2": -0.21, "asymmetry": 0.89, "isotope": "33S", "quadrupole_coupling_size_MHz": 0.36, "highest_NQR_line_MHz": 0.202}, "O1": {"Vzz_1e21_V_per_m2": 1.15, "asymmetry": 0.9, "isotope": "17O", "quadrupole_coupling_size_MHz": 0.714, "highest_NQR_line_MHz": 0.192}, "O2": {"Vzz_1e21_V_per_m2": 14.6, "asymmetry": 0.14, "isotope": "17O", "quadrupole_coupling_size_MHz": 9.04, "highest_NQR_line_MHz": 2.7}, "O3": {"Vzz_1e21_V_per_m2": 14.5, "asymmetry": 0.18, "isotope": "17O", "quadrupole_coupling_size_MHz": 9.0, "highest_NQR_line_MHz": 2.68}, "O4": {"Vzz_1e21_V_per_m2": 15.8, "asymmetry": 0.07, "isotope": "17O", "quadrupole_coupling_size_MHz": 9.76, "highest_NQR_line_MHz": 2.93}, "O5": {"Vzz_1e21_V_per_m2": 15.7, "asymmetry": 0.02, "isotope": "17O", "quadrupole_coupling_size_MHz": 9.69, "highest_NQR_line_MHz": 2.91}, "O6": {"Vzz_1e21_V_per_m2": 14.5, "asymmetry": 0.31, "isotope": "17O", "quadrupole_coupling_size_MHz": 8.99, "highest_NQR_line_MHz": 2.65}, "O7": {"Vzz_1e21_V_per_m2": 14.2, "asymmetry": 0.25, "isotope": "17O", "quadrupole_coupling_size_MHz": 8.77, "highest_NQR_line_MHz": 2.6}}}, "structure": {"cell": {"a": 7.397, "b": 6.651, "c": 7.934, "beta": 117.83}, "sites": [["Zn", "2a", 0, 0, 0], ["Zn", "2e", 0.1662, 0.25, 0.7778], ["Zn", "2e", 0.3743, 0.25, 0.2572], ["S", "2e", 0.5556, 0.25, 0.7143], ["S", "2e", 0.8489, 0.25, 0.3], ["O", "2e", 0.1301, 0.25, 0.008], ["O", "2e", 0.3983, 0.25, 0.5135], ["O", "2e", 0.4529, 0.25, 0.8351], ["O", "2e", 0.6333, 0.25, 0.2556], ["O", "2e", 0.9775, 0.25, 0.506], ["O", "4f", 0.1085, 0.5698, 0.7869], ["O", "4f", 0.3108, 0.5703, 0.2422]], "relaxed_in": "r²SCAN", "starting_structure": "a measured one from the Crystallography Open Database"}, "ground_state": {"method": "r²SCAN", "program": "dft", "energy_above_hull_meV_per_atom": 6, "magnetic_order": "none"}, "notes_on_the_results": {"notes": ["Where the asymmetry is near 1, Vzz's sign and axis say little."]}, "run_times": {"this_property": ["r²SCAN single point with electric field gradients (28 atoms, 120 k-points): 16 s on 16 vCPUs (AMD EPYC)."]}}